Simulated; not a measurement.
{"material": "Co(0001) on BaO-ended BaTiO₃(001) (cubic perovskite structure)", "family": "metal films on oxides and halides", "design": {"metal": "Co(0001)", "substrate": "BaTiO3(001):BaO"}, "interface": "Co(0001) on BaO-ended BaTiO₃(001) (cubic perovskite structure)", "metal_structure": "hcp", "model": "A clean film on a clean face, at 0 K. It is strained to a common cell with at least six of its atoms to a layer, and never to a smaller one or a multiple of that, even where the two lattices match, so it usually meets the face at many different sites. The work of adhesion is the work to part them, or twice the metal's surface energy if that is less. The contact angle follows from it by the Young–Dupré equation.", "method": "r²SCAN+rVV10 with PAW at 450 eV, in the DFT code. The learned potential PET-MAD searched for the face's reconstruction and the film's placing, and DFT relaxed the lowest that it found, with the ceramic's lower half held and the film's outer layers rigid. There is no dipole correction. Each material's crystal and surface energy, and an insulator's band edges, were calculated once beforehand, and aren't among this design's timed runs.", "check_against_measurements": {"summary": "The work of adhesion was compared with published wetting, mostly read at second hand (Harding 1970, Ogino 1973, Li 1992, Gladkikh 2015, and others). Nearly all is of liquid drops, whose works were divided by 0.78, the median ratio of the liquids' measured tensions to the calculated surface energies. On 46 pairs, changes were 0.73 J/m² off, against 0.84 for predicting none, but changes of substrate alone were no better than predicting none, and Fe, Co and Ni on silica came out about 1 J/m² too low. So the least change is supported only for a change of metal. A single contact angle, fitted to all pairs, does better, at 0.60. Pairs that reacted in the laboratory were left out, though some are allowed here, such as Ti on MgO. The angle was not scored, and the height and the barrier are unchecked. Three pairs that were found later, on Y₂O₃ and BaTiO₃, were missed by 0.4 to 0.6 J/m², and leave those figures nearly as they are. Only 16 of the listed crystals were compared, so the rest are unchecked, as are films of Sb, Bi and compounds.", "properties": {"work of adhesion": {"bar": "missed, with an error in a change of 0.73 J/m² where at most 0.45 was allowed, and 73% of signs right where 80% were needed", "least_change_taken_as_resolved": "0.8 J/m²"}}, "failed": {"a work of adhesion's change between two substrates": "an error in a change of 0.68 J/m², against a bar of 0.45 and 0.60 for predicting no change"}}, "warnings": ["The pair was screened for reactions by a potential with no spin, which can miss this metal's.", "There is no Hubbard U, and no spin unless the metal is a magnet, so electrons that pass to the oxide's cations are poorly described."], "caution": "Some of these results are doubtful; see the notes after them.", "work_of_adhesion_J_per_m2": 0.88, "work_to_part_J_per_m2": 0.88, "work_to_part_before_sides_relax_J_per_m2": 1.35, "work_to_part_by_PET_MAD_J_per_m2": 0.76, "given_back_as_sides_relax_J_per_m2": {"film": 0.17, "ceramic": 0.31}, "contact_angle_degrees": 131, "metal_surface_energy_J_per_m2": 2.55, "ceramic_surface_energy_mean_of_both_faces_J_per_m2": 1.28, "first_layer_above_highest_ceramic_atom_angstrom": 2.44, "first_layer_to_nearest_ceramic_atom": {"Co–Ba": {"least_angstrom": 3.33, "mean_angstrom": 3.63, "film_atoms": 15, "film_atoms_near_the_least": 10, "near_means_within_angstrom": 0.35}, "Co–O": {"least_angstrom": 1.74, "mean_angstrom": 3.45, "film_atoms": 15, "film_atoms_near_the_least": 1, "near_means_within_angstrom": 0.35}, "Co–Ti": {"least_angstrom": 4.7, "mean_angstrom": 5.42, "film_atoms": 15, "film_atoms_near_the_least": 1, "near_means_within_angstrom": 0.35}}, "in_the_top_angstrom_of_a_cell_of_the_bare_face": "1 O and 1 Ba", "area_angstrom2": 79.3, "film_principal_strains": [0.022, -0.0166], "angle_as_laid_between_film_shortest_in_plane_bond_and_face_shortest_repeat_degrees": 12.5, "k_mesh": [3, 3, 1], "electron_barrier_with_HSE06_edges_eV": 1.44, "ceramic_HSE06_gap_on_its_mesh_eV": 3.25, "barrier_range_over_the_middle_atoms_eV": 1.21, "barrier_definition": "The bulk's HSE06 conduction edge, lined up on the electrostatic potential at the slab's middle atoms, less the slab's r²SCAN+rVV10 Fermi level. The range is the span of those atoms' line-ups. That span is between single sites of a thin, relaxed slab, and isn't the mean's error. In 173 test designs the innermost atoms alone moved the mean by at most about 0.25 eV.", "bulk_HSE06_and_r2SCAN_edges_seconds_on_16_CPUs": 14, "structure_relaxed_by_PET_MAD": {"cell_angstrom": [[3.982, 7.965, 0.0], [-7.965, 3.982, 0.0], [0.0, 0.0, 30.018]], "elements": ["Ba", "Ba", "Ba", "Ba", "Ba", "O", "O", "O", "O", "O", "Ti", "Ti", "Ti", "Ti", "Ti", "O", "O", "O", "O", "O", "O", "O", "O", "O", "O", "Ba", "Ba", "Ba", "Ba", "Ba", "O", "O", "O", "O", "O", "Ti", "Ti", "Ti", "Ti", "Ti", "O", "O", "O", "O", "O", "O", "O", "O", "O", "O", "Ba", "Ba", "Ba", "Ba", "Ba", "O", "O", "O", "O", "O", "Ti", "Ti", "Ti", "Ti", "Ti", "O", "O", "O", "O", "O", "O", "O", "O", "O", "O", "Co", "Co", "Co", "Co", "Co", "Co", "Co", "Co", "Co", "Co", "Co", "Co", "Co", "Co", "Co", "Co", "Co", "Co", "Co", "Co", "Co", "Co", "Co", "Co", "Co", "Co", "Co", "Co", "Co", "Co", "Co", "Co", "Co", "Co", "Co", "Co", "Co", "Co", "Co", "Co", "Co", "Co", "Co", "Co", "Co", "Co", "Co", "Co", "Co", "Co", "Co", "Co", "Co", "Co", "Co", "Co", "Co", "Co", "Co", "Co"], "positions_angstrom": [[-3.991, 3.95, 15.595], [-3.996, 7.967, 15.609], [-3.995, 11.937, 15.586], [-0.027, 3.944, 15.638], [0.009, 7.967, 15.621], [-1.977, 1.949, 16.293], [-1.976, 6.0, 15.457], [-1.993, 9.961, 15.442], [-5.954, 5.984, 15.448], [1.99, 5.98, 15.453], [-2.003, 1.971, 13.354], [-2.007, 5.963, 13.655], [-2.038, 9.923, 13.634], [-5.976, 5.937, 13.645], [1.95, 5.921, 13.645], [-3.898, 2.004, 13.641], [-3.973, 5.976, 13.547], [-3.96, 9.962, 13.54], [-0.05, 2.006, 13.643], [0.011, 5.98, 13.538], [-1.98, 3.938, 13.653], [-1.978, 7.971, 13.539], [-5.969, 4.003, 13.538], [1.994, 4.006, 13.544], [2.003, 8.046, 13.635], [-4.02, 4.02, 11.516], [-3.986, 7.956, 11.519], [0.032, -0.047, 11.515], [0.037, 4.012, 11.516], [-0.044, 7.922, 11.515], [-1.991, 1.994, 11.532], [-1.988, 5.948, 11.454], [-1.961, 9.96, 11.458], [-5.998, 5.977, 11.456], [1.992, 6.001, 11.456], [-1.991, 1.991, 9.522], [-1.991, 5.974, 9.522], [-1.991, 9.956, 9.522], [-5.974, 5.974, 9.522], [1.991, 5.974, 9.522], [-3.982, 1.991, 9.522], [-3.982, 5.974, 9.522], [-3.982, 9.956, 9.522], [-0.0, 1.991, 9.522], [-0.0, 5.974, 9.522], [-1.991, 3.982, 9.522], [-1.991, 7.965, 9.522], [-5.974, 3.982, 9.522], [1.991, 3.982, 9.522], [1.991, 7.965, 9.522], [-3.973, 3.991, 7.445], [-3.973, 7.974, 7.445], [-7.955, 3.991, 7.445], [0.009, 3.991, 7.445], [0.009, 7.974, 7.445], [-2.004, 1.978, 7.501], [-2.004, 5.961, 7.501], [-2.004, 9.943, 7.501], [-5.986, 5.961, 7.501], [1.979, 5.961, 7.501], [-1.915, 2.065, 5.63], [-1.915, 6.048, 5.63], [-1.915, 10.03, 5.63], [-5.898, 6.048, 5.63], [2.067, 6.048, 5.63], [-0.102, 9.892, 5.5], [-4.084, 5.91, 5.5], [-4.084, 9.892, 5.5], [-0.102, 1.928, 5.5], [-0.102, 5.91, 5.5], [-2.054, 3.88, 5.5], [-2.054, 7.863, 5.5], [-6.037, 3.88, 5.5], [1.928, 3.88, 5.5], [1.928, 7.863, 5.5], [0.427, 7.999, 18.73], [-0.361, 10.353, 18.685], [-2.739, 10.884, 18.683], [-5.16, 11.425, 18.696], [1.216, 12.246, 18.699], [-1.207, 12.763, 18.706], [-3.581, 13.301, 18.696], [2.008, 9.852, 18.053], [2.836, 14.105, 18.669], [0.424, 14.591, 18.707], [-1.966, 15.156, 18.682], [3.589, 11.685, 18.739], [2.001, 16.457, 18.697], [-0.379, 17.033, 18.717], [-2.768, 17.515, 18.666], [1.793, 8.466, 20.562], [1.012, 10.794, 20.54], [-1.395, 11.35, 20.576], [-3.795, 11.878, 20.566], [2.567, 12.682, 20.589], [0.185, 13.196, 20.584], [-2.213, 13.75, 20.583], [-4.612, 14.256, 20.579], [4.172, 14.528, 20.566], [1.784, 15.068, 20.577], [-0.611, 15.593, 20.576], [-2.993, 16.132, 20.572], [-0.608, 8.968, 20.589], [-2.998, 9.496, 20.585], [-1.416, 18.002, 20.585], [0.437, 7.981, 22.514], [-0.36, 10.37, 22.514], [-2.749, 10.901, 22.514], [-5.139, 11.432, 22.514], [1.233, 12.229, 22.514], [-1.156, 12.76, 22.514], [-3.546, 13.291, 22.514], [2.03, 9.839, 22.514], [2.826, 14.087, 22.514], [0.437, 14.618, 22.514], [-1.953, 15.149, 22.514], [3.622, 11.698, 22.514], [2.03, 16.477, 22.514], [-0.36, 17.008, 22.514], [-2.749, 17.539, 22.514], [1.764, 8.423, 24.518], [0.968, 10.813, 24.518], [-1.422, 11.344, 24.518], [-3.811, 11.875, 24.518], [2.561, 12.671, 24.518], [0.171, 13.202, 24.518], [-2.218, 13.733, 24.518], [-4.608, 14.264, 24.518], [4.154, 14.53, 24.518], [1.764, 15.061, 24.518], [-0.625, 15.592, 24.518], [-3.015, 16.123, 24.518], [-0.625, 8.954, 24.518], [-3.015, 9.485, 24.518], [-1.422, 17.981, 24.518]]}, "structure_relaxed_by_DFT": {"cell_angstrom": [[3.982, 7.965, 0.0], [-7.965, 3.982, 0.0], [0.0, 0.0, 30.018]], "elements": ["Ba", "Ba", "Ba", "Ba", "Ba", "O", "O", "O", "O", "O", "Ti", "Ti", "Ti", "Ti", "Ti", "O", "O", "O", "O", "O", "O", "O", "O", "O", "O", "Ba", "Ba", "Ba", "Ba", "Ba", "O", "O", "O", "O", "O", "Ti", "Ti", "Ti", "Ti", "Ti", "O", "O", "O", "O", "O", "O", "O", "O", "O", "O", "Ba", "Ba", "Ba", "Ba", "Ba", "O", "O", "O", "O", "O", "Ti", "Ti", "Ti", "Ti", "Ti", "O", "O", "O", "O", "O", "O", "O", "O", "O", "O", "Co", "Co", "Co", "Co", "Co", "Co", "Co", "Co", "Co", "Co", "Co", "Co", "Co", "Co", "Co", "Co", "Co", "Co", "Co", "Co", "Co", "Co", "Co", "Co", "Co", "Co", "Co", "Co", "Co", "Co", "Co", "Co", "Co", "Co", "Co", "Co", "Co", "Co", "Co", "Co", "Co", "Co", "Co", "Co", "Co", "Co", "Co", "Co", "Co", "Co", "Co", "Co", "Co", "Co", "Co", "Co", "Co", "Co", "Co", "Co"], "positions_angstrom": [[-3.991, 3.981, 15.496], [-3.981, 7.953, 15.512], [-3.969, 11.918, 15.495], [0.006, 3.979, 15.511], [-0.007, 7.942, 15.504], [-1.975, 1.936, 16.292], [-1.98, 5.973, 15.412], [-1.99, 9.942, 15.409], [-5.961, 5.974, 15.412], [1.988, 5.946, 15.411], [-1.992, 1.978, 13.332], [-1.99, 5.985, 13.585], [-2.016, 9.946, 13.583], [-5.959, 5.959, 13.585], [1.978, 5.936, 13.582], [-3.911, 1.98, 13.61], [-3.985, 5.962, 13.511], [-3.965, 9.948, 13.509], [-0.056, 1.984, 13.609], [0.006, 5.963, 13.502], [-1.988, 3.908, 13.615], [-1.982, 7.945, 13.505], [-5.968, 3.976, 13.511], [1.991, 3.984, 13.499], [1.999, 8.019, 13.609], [-4.014, 4.014, 11.486], [-3.982, 7.96, 11.486], [0.033, -0.042, 11.486], [0.035, 4.009, 11.484], [-0.036, 7.928, 11.485], [-1.99, 1.986, 11.518], [-1.991, 5.939, 11.462], [-1.96, 9.952, 11.463], [-6.001, 5.969, 11.462], [1.994, 5.999, 11.462], [-1.991, 1.991, 9.522], [-1.991, 5.974, 9.522], [-1.991, 9.956, 9.522], [-5.974, 5.974, 9.522], [1.991, 5.974, 9.522], [-3.982, 1.991, 9.522], [-3.982, 5.974, 9.522], [-3.982, 9.956, 9.522], [0.0, 1.991, 9.522], [0.0, 5.974, 9.522], [-1.991, 3.982, 9.522], [-1.991, 7.965, 9.522], [-5.974, 3.982, 9.522], [1.991, 3.982, 9.522], [1.991, 7.965, 9.522], [-3.973, 3.991, 7.445], [-3.973, 7.974, 7.445], [-7.955, 3.991, 7.445], [0.009, 3.991, 7.445], [0.009, 7.974, 7.445], [-2.004, 1.978, 7.501], [-2.004, 5.961, 7.501], [-2.004, 9.943, 7.501], [-5.986, 5.961, 7.501], [1.979, 5.961, 7.501], [-1.915, 2.065, 5.63], [-1.915, 6.048, 5.63], [-1.915, 10.03, 5.63], [-5.898, 6.048, 5.63], [2.067, 6.048, 5.63], [-0.102, 9.892, 5.5], [-4.084, 5.91, 5.5], [-4.084, 9.892, 5.5], [-0.102, 1.928, 5.5], [-0.102, 5.91, 5.5], [-2.054, 3.88, 5.5], [-2.054, 7.863, 5.5], [-6.037, 3.88, 5.5], [1.928, 3.88, 5.5], [1.928, 7.863, 5.5], [0.453, 8.022, 18.8], [-0.336, 10.384, 18.774], [-2.753, 10.914, 18.776], [-5.153, 11.436, 18.772], [1.22, 12.247, 18.78], [-1.169, 12.779, 18.78], [-3.589, 13.304, 18.801], [2.02, 9.857, 18.032], [2.818, 14.11, 18.745], [0.429, 14.645, 18.792], [-1.976, 15.15, 18.765], [3.579, 11.695, 18.821], [2.04, 16.505, 18.776], [-0.362, 17.013, 18.801], [-2.754, 17.561, 18.739], [1.82, 8.496, 20.659], [1.04, 10.821, 20.654], [-1.372, 11.362, 20.699], [-3.761, 11.883, 20.718], [2.593, 12.734, 20.715], [0.203, 13.223, 20.708], [-2.196, 13.762, 20.703], [-4.596, 14.285, 20.696], [4.191, 14.569, 20.691], [1.796, 15.096, 20.691], [-0.604, 15.612, 20.706], [-2.984, 16.155, 20.696], [-0.595, 8.986, 20.72], [-2.984, 9.507, 20.701], [-1.399, 18.017, 20.699], [0.42, 7.994, 22.752], [-0.377, 10.383, 22.752], [-2.766, 10.914, 22.752], [-5.156, 11.445, 22.752], [1.216, 12.242, 22.752], [-1.173, 12.773, 22.752], [-3.563, 13.304, 22.752], [2.013, 9.852, 22.752], [2.809, 14.1, 22.752], [0.42, 14.631, 22.752], [-1.97, 15.162, 22.752], [3.606, 11.711, 22.752], [2.013, 16.49, 22.752], [-0.377, 17.021, 22.752], [-2.766, 17.552, 22.752], [1.747, 8.436, 24.756], [0.951, 10.826, 24.756], [-1.439, 11.357, 24.756], [-3.828, 11.888, 24.756], [2.544, 12.684, 24.756], [0.154, 13.215, 24.756], [-2.235, 13.746, 24.756], [-4.625, 14.277, 24.756], [4.137, 14.543, 24.756], [1.747, 15.074, 24.756], [-0.642, 15.605, 24.756], [-3.032, 16.136, 24.756], [-0.642, 8.967, 24.756], [-3.032, 9.498, 24.756], [-1.439, 17.994, 24.756]]}, "notes_on_the_results": {"warnings": ["This interface has reacted: the film has pulled 1 O out of place, breaking each one's shortest bond to the ceramic. So these works are not those of an intact interface.", "The ceramic's top, from which the height is taken, is at its highest O, and 0.86 Å above the bare face's. Of the atoms in its outer 1 Å, 1 of 5 O has risen by 0.86 Å and 3 of 5 Ba have risen by 0.11 to 0.12 Å. The rest have kept their heights within 0.1 Å."]}, "run_times": ["search of a film's placings with PET-MAD (135 atoms): 148 s on 16 vCPUs (AMD EPYC).", "r²SCAN+rVV10 relaxation of a slab (135 atoms): 1,220 s on 60 vCPUs (Intel Xeon).", "r²SCAN+rVV10 relaxation of a slab, 4 runs (60 to 75 atoms): 127 to 2,157 s each on 16 vCPUs (AMD EPYC, Intel Xeon).", "r²SCAN+rVV10 levels of a slab (135 atoms): 169 s on 60 vCPUs (Intel Xeon)."]}